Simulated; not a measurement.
{"formula": "PbP7", "space_group": "P2_1/c", "property": "Seebeck coefficient against doping and temperature", "of": {"carriers": "electrons"}, "method": {"name": "Boltzmann equation at a constant relaxation time, on HSE06's bands with spin–orbit coupling, as our own script fitted them to its levels and r²SCAN's", "program": "The DFT code and BoltzTraP2 26.3.1", "known_error": "In our tests on 16 doped crystals with gaps under 1 eV in r²SCAN, it missed 66 measured coefficients by 20 μV/K in the median, and nine in ten by under 70. Our checks add no k-points between the lines that a note describes, so a value can occasionally be off by several times what they show, above all where many bands cross near an edge, as in a supercell."}, "notes": ["Each mass is that of one parabolic band with as many electrons and the same conductivity or Seebeck coefficient.", "The values without an axis are for grains of all orientations side by side. In so low a symmetry the axes are the conductivity's principal ones, which are found anew at each doping and temperature.", "While one sign of carrier conducts, the coefficient depends on how the relaxation time changes with energy, and not on its length. The second set of values has scattering in proportion to the density of states, which in doped crystals missed measurements by more, nearly always falling short, and sometimes had the wrong sign.", "The highest power factor is sought among the dopings of 10¹⁷ to 10²¹ per cm³ that give the coefficient the carriers' own sign, and leave the Fermi level within 0.5 eV of the gap.", "Doping only moves the Fermi level in the static crystal's bands, which is crude at 10²¹ per cm³. Phonon drag and polarons are left out, and whether the crystal can be so doped or so heated isn't calculated.", "The remaining notes are on the crystal's structure and ground state.", "With spin–orbit coupling a gap in r²SCAN is usually too narrow, so it needn't be nearer the real one than the gap without."], "caution": "Some of these results are doubtful; see the notes after them.", "structure": {"cell": {"a": 9.772, "b": 6.874, "c": 12.757, "beta": 122.73}, "sites": [["Pb", "4e", 0.1979, 0.0182, 0.4368], ["P", "4e", 0.0397, 0.098, 0.8213], ["P", "4e", 0.0507, 0.0857, 0.0868], ["P", "4e", 0.2648, 0.571, 0.4032], ["P", "4e", 0.2954, 0.5499, 0.6882], ["P", "4e", 0.3616, 0.0694, 0.8002], ["P", "4e", 0.4004, 0.0845, 0.0878], ["P", "4e", 0.4134, 0.1215, 0.361]], "relaxed_in": "r²SCAN", "starting_structure": "a calculated one from the Materials Project"}, "values": {"net_doping_per_cm3": [1e+18, 1e+19, 1e+20, 1e+21], "seebeck_coefficient_microvolt_per_K": {"300 K": [-550, -355, -177, -42], "600 K": [-649, -451, -258, -90], "900 K": [-669, -502, -306, -125]}, "seebeck_coefficient_with_scattering_by_density_of_states_microvolt_per_K": {"300 K": [-472, -276, -104, -6], "600 K": [-578, -381, -191, -39], "900 K": [-543, -439, -245, -74]}, "seebeck_coefficient_by_axis_microvolt_per_K": {"best conducting": {"300 K": [-536, -341, -166, -44], "600 K": [-641, -443, -251, -89], "900 K": [-686, -499, -303, -126]}, "second": {"300 K": [-564, -368, -189, -37], "600 K": [-654, -456, -261, null], "900 K": [-588, -519, -323, -143]}, "third": {"300 K": [-589, -391, -197, -44], "600 K": [-666, -467, -272, null], "900 K": [-710, -493, -296, -102]}}, "conductivity_over_relaxation_time_1e18_per_ohm_m_s": {"300 K": [0.034, 0.34, 3.1, 19], "600 K": [0.025, 0.24, 2.3, 16], "900 K": [0.019, 0.19, 1.8, 14]}, "conductivity_over_relaxation_time_by_axis_1e18_per_ohm_m_s": {"best conducting": {"300 K": [0.066, 0.64, 5.5, 31], "600 K": [0.043, 0.42, 4.0, 27], "900 K": [0.032, 0.32, 3.1, 23]}, "second": {"300 K": [0.021, 0.2, 1.9, 14], "600 K": [0.016, 0.16, 1.5, 11], "900 K": [0.013, 0.12, 1.2, 10]}, "third": {"300 K": [0.017, 0.17, 1.8, 12], "600 K": [0.015, 0.15, 1.5, 11], "900 K": [0.013, 0.12, 1.2, 8.8]}}, "undoped_seebeck_coefficient_microvolt_per_K": {"600 K": 433, "900 K": 369}, "undoped_seebeck_coefficient_with_scattering_by_density_of_states_microvolt_per_K": {"600 K": 846, "900 K": 613}, "undoped_seebeck_coefficient_by_axis_microvolt_per_K": {"best conducting": {"600 K": 902, "900 K": 676}, "second": {"600 K": -172, "900 K": -72}, "third": {"600 K": -339, "900 K": -291}}, "undoped_conductivity_over_relaxation_time_1e18_per_ohm_m_s": {"600 K": 6.3e-05, "900 K": 0.0058}, "undoped_conductivity_over_relaxation_time_by_axis_1e18_per_ohm_m_s": {"best conducting": {"600 K": 0.00011, "900 K": 0.011}, "second": {"600 K": 6.1e-05, "900 K": 0.005}, "third": {"600 K": 1.9e-05, "900 K": 0.0016}}, "undoped_carriers_of_each_sign_per_cm3": {"600 K": 780000000000000.0, "900 K": 8.1e+16}, "fermi_level_above_the_conduction_band_bottom_eV": {"300 K": [-0.1, -0.04, 0.03, 0.17], "600 K": [-0.27, -0.15, -0.03, 0.15], "900 K": [-0.46, -0.29, -0.1, 0.12]}, "conductivity_mass_in_electron_masses": {"300 K": [0.82, 0.83, 0.92, 1.5], "600 K": [1.1, 1.2, 1.2, 1.7], "900 K": [1.5, 1.5, 1.5, 2.0]}, "seebeck_mass_in_electron_masses": {"300 K": [1.6, 1.6, 1.7, 1.4], "600 K": [1.7, 1.7, 1.7, 1.6], "900 K": [1.7, 1.7, 1.7, 1.6]}, "highest_power_factor_over_relaxation_time_1e10_W_per_m_K2_s": {"300 K": 9.9, "600 K": 19, "900 K": 25}, "doping_at_that_power_factor_per_cm3": {"300 K": 2e+20, "600 K": 3e+20, "900 K": 5e+20}, "seebeck_coefficient_at_that_power_factor_microvolt_per_K": {"300 K": -146, "600 K": -173, "900 K": -179}, "gap_of_these_bands_eV": 1.21}, "ground_state": {"method": "r²SCAN", "program": "dft", "energy_above_hull_meV_per_atom": 0, "magnetic_order": "none"}, "notes_on_the_results": {"notes": ["The bands are r²SCAN's, corrected by a fit to HSE06's own levels at 34 k-points. Near the edges the fit misses a point that is left out of it by about 5 meV, on average.", "The bands have a gap of 1.21 eV, against a gap of 0.89 eV in r²SCAN with spin–orbit coupling.", "Within 0.3 eV of their bottom, the conduction bands have minima at Γ (one valley), at a point near k = (0, 0.3, 0) (2 valleys, 0.03 eV higher), at a point near k = (0, 0.17, 0) (2 valleys, 0.17 eV higher) and at Γ (one valley, 0.22 eV higher). Here k is in the reciprocal axes of the conventional cell. Valleys with a barrier of under 15 meV between them count as one. Where two bands cross, the interpolation can make the crossing look like a valley.", "The sums count the calculated bands' states within 1.2 eV of the band edges, with BoltzTraP2's limit on the Fermi function's argument (fd._FD_XMAX) set to 60. For the second set, our script finds the mean squared velocity at each energy in bins of 0.005 meV, on up to eight randomly shifted k-meshes.", "BoltzTraP2 interpolated the bands from 527 k-points that symmetry leaves distinct, and misses further points near the edges by about 1 meV. The crystal's lattice planes lie up to 10.7 Å apart, so each k-point near a band edge was put on a line of 12 across the zone, at right angles to those planes. As a check, the sums were repeated with lines of half as many, and with a Fourier series that is smoother from one line to the next, each time with other random shifts. That changes the given tables of Seebeck coefficients and conductivities by 2% or less, with a coefficient's size taken as at least 86 μV/K and at most 500. Any that it changes by over 5%, or doesn't give, is null, as is an axis's coefficient wherever its conductivity is. So is any mass or power factor that rests on one, or itself changes by over 10%, or whose best doping isn't settled.", "The undoped crystal's own electrons and holes change the coefficient by 10 μV/K or more up to 10¹⁸ per cm³ at 900 K, and the second set's often at heavier doping and lower temperature too. Those values hang on the gap, and on giving electrons and holes the same relaxation time.", "The undoped values hang on the gap, and the coefficient above all on the assumption that electrons and holes have the same relaxation time. At 600 and 900 K they hold only for a perfect crystal, since a real one's defects can outnumber so few carriers. At 300 K so few carriers cross the gap that they aren't given.", "The remaining notes are on the crystal's structure and ground state.", "Another structure of this formula, one built by analogy in space group P1, is large and not calculated here, and lies about 8 meV per atom below the crystal by learned potentials' estimate. That is too little for an estimate to count, so the energy above the hull may be too low. The estimate rests on a structure that a learned potential relaxed, and DFT didn't.", "Spin–orbit coupling narrows the gap in r²SCAN little, if at all. In our tests on such compounds of Pb, Bi or Po, that gap was typically 20 to 30% narrower than HSE06's, which may itself be too wide."]}, "run_times": {"this_property": ["r²SCAN+SOC single point with band energies, 9 runs (32 atoms, 18 k-points): from 15 s (bands at 4 k-points) to 4.1 min (bands at 67 k-points) on 16 vCPUs (Intel Xeon), summing to 15 min.", "Gaussian-process model of a hybrid's correction to the bands, 3 runs: 2 to 3 s each on 4 vCPUs (Intel Xeon), summing to 8 s.", "HSE06+SOC single point with band energies, 5 runs (32 atoms, 9 k-points, bands at 6 k-points, light settings): 2.2 to 4.2 min each on 32 vCPUs (Intel Xeon), summing to 16 min.", "r²SCAN+SOC single point with band energies, 4 runs (32 atoms, 18 k-points): from 89 s to 3.5 min (both of those: bands at 56 k-points) on 16 vCPUs (Intel Xeon), summing to 8.5 min.", "BoltzTraP2, band interpolation and Boltzmann transport, 3 runs (32 atoms, 16 bands): from 13 s (437 irreducible k-points) to 15 s (527 irreducible k-points) on 4 vCPUs (AMD EPYC), summing to 41 s.", "BoltzTraP2, band interpolation and search for valleys (32 atoms, 16 bands, 310 irreducible k-points): 4 s on 4 vCPUs (AMD EPYC).", "Together these used 15 vCPU-hours."]}}